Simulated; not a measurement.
{"formula": "Mn3B4", "space_group": "Immm", "property": "Bader charges", "method": {"name": "r²SCAN, with Bader's analysis of the density", "program": "our DFT code", "known_error": "In our tests on over 100 crystals, our DFT code's and VASP's mean charges of an element differed by 0.01 e in the median, and by about 0.3 e at most, in perchlorates, where our DFT code's match a calculation with all the electrons."}, "notes": ["Sites are numbered by element in the order of the structure's list, and are given only where an element's atoms differ by 0.05 e or more.", "A Bader charge is not an oxidation state: in a salt it's usually smaller, and in an alloy it also counts how the atoms share the space.", "Our own script averages the atoms' charges, and gives any maximum of the density on a bond between two like atoms of a non-metal or metalloid to those atoms.", "Electrons between the atoms, as in an electride, count as an atom's unless the density has a maximum there.", "The remaining notes are on the crystal's structure and ground state.", "r²SCAN can give a metal moments that are too large, or that the real one lacks, and can choose the wrong order."], "values": {"mean_charges_e": {"Mn": 0.81, "B": -0.61}, "charges_of_unlike_sites_e": {"Mn1": 0.99, "Mn2": 0.72}, "mean_basin_volumes_Å3": {"Mn": 8.7, "B": 7.7}}, "structure": {"cell": {"a": 2.943, "b": 3.004, "c": 12.876}, "sites": [["Mn", "2a", 0, 0, 0], ["Mn", "4j", 0.5, 0, 0.1874], ["B", "4i", 0, 0, 0.4334], ["B", "4j", 0.5, 0, 0.3585]], "relaxed_in": "r²SCAN", "starting_structure": "a calculated one from the Materials Project"}, "ground_state": {"method": "r²SCAN", "program": "our DFT code", "energy_above_hull_meV_per_atom": 20, "magnetic_order": "ferromagnetic"}, "run_times": {"this_property": ["Our DFT code, r²SCAN single point with Bader charges (7 atoms, 1,600 k-points, spin-polarised): 19 s on 16 vCPUs (AMD EPYC)."]}}